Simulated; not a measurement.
{"series": "Permittivity and gap: a (001) superlattice of perovskite SrTiO₃ and LaAlO₃, stress-free", "what_changes": "the number of planes of each", "about": "These values are gathered from the members' own records, and the series may have further members that aren't given here. A pair of members is compared in the methods that have both. The methods disagree on it if two put it in opposite orders, each by more than any stated margin, and it's otherwise too close to tell if one is within that margin. Signs are counted likewise. A percentage is null where the mean size is within the margin. Agreement between methods doesn't show that they're right.", "quantities": [{"quantity": "1000 over the mean static permittivity", "methods_and_checks": [{"for": ["SrTiO₃ alone"], "about": "DFT in VASP at 0 K, in small ordered cells, from structures that the learned potential PET-MAD proposed. Each functional has its own relaxations. A ferroelectric cell's permittivity is that of one frozen domain. So a dopant or strain that makes it more polar can lower it here, and yet raise it at room temperature, by bringing the Curie point nearer. No such permittivity has a check against measurements. Of the checks against measurements that bear on such cells, r²SCAN+rVV10 passed 2 and missed 2, as the members' records say. Undoped SrTiO₃ is slightly ferroelectric here in r²SCAN+rVV10 and PBEsol, but not in the LDA, so a change that undoes this can raise its permittivity. The real crystal isn't polar even when cold, because of its ions' quantum motion, which is left out here."}, {"for": ["3 and 1", "1 and 1", "2 and 2"], "about": "DFT in VASP at 0 K, in small ordered cells, from structures that the learned potential PET-MAD proposed. Each functional has its own relaxations. A ferroelectric cell's permittivity is that of one frozen domain. So a dopant or strain that makes it more polar can lower it here, and yet raise it at room temperature, by bringing the Curie point nearer. No such permittivity has a check against measurements. Of the checks against measurements that bear on such cells, r²SCAN+rVV10 passed 2 and missed 2, as the members' records say. None was of a superlattice. Undoped SrTiO₃ is slightly ferroelectric here in r²SCAN+rVV10 and PBEsol, but not in the LDA, so a change that undoes this can raise its permittivity. The real crystal isn't polar even when cold, because of its ions' quantum motion, which is left out here."}], "members": [{"member": "SrTiO₃ alone", "note": "By formal charges, its ions' shifts give a polarisation in µC/cm² of 8.6 in r²SCAN+rVV10, 13.5 in PBEsol and 0 in the LDA. Its own record lists a doubt.", "r²SCAN+rVV10": 1.5, "PBEsol": 3.1, "LDA": 1.5}, {"member": "3 and 1", "note": "By formal charges, its ions' shifts give a polarisation in µC/cm² of 6.4 in r²SCAN+rVV10, 6.3 in PBEsol and 5.6 in the LDA.", "r²SCAN+rVV10": 9.9, "PBEsol": 7.3, "LDA": 11.7}, {"member": "1 and 1", "r²SCAN+rVV10": 18.5, "PBEsol": 15.7, "LDA": 20.3}, {"member": "2 and 2", "note": "By formal charges, its ions' shifts give a polarisation in µC/cm² of 4.4 in r²SCAN+rVV10, 4.5 in PBEsol and 3.8 in the LDA. In PBEsol a direction is too flat to resolve, so the value may be as low as 0. Its own record lists a doubt.", "r²SCAN+rVV10": 19.2, "PBEsol": 15.2, "LDA": 19.7}], "agreement": {"margin": 0.4, "all methods": {"on_each_member's_sign": {"agree": 4, "disagree": 0}, "on_each_pair's_order": {"agree": 5, "disagree": 1}}, "PBEsol against r²SCAN+rVV10": {"on_each_member's_sign": {"agree": 4, "disagree": 0}, "on_each_pair's_order": {"agree": 5, "disagree": 1}, "mean_difference": -1.95, "mean_absolute_difference_as_percent_of_the_mean_size": 22.4, "mean_absolute_difference_in_changes_between_members_as_percent_of_their_mean_size": 27.6}, "LDA against r²SCAN+rVV10": {"on_each_member's_sign": {"agree": 4, "disagree": 0}, "on_each_pair's_order": {"agree": 5, "disagree": 1}, "mean_difference": 1.02, "mean_absolute_difference_as_percent_of_the_mean_size": 8.4, "mean_absolute_difference_in_changes_between_members_as_percent_of_their_mean_size": 10.9}}}, {"quantity": "the gap, in eV", "methods_and_checks": [{"for": ["SrTiO₃ alone"], "about": "DFT in VASP at 0 K, in small ordered cells, from structures that the learned potential PET-MAD proposed. Each functional has its own relaxations, but for the hybrids and any G₀W₀, which are on the r²SCAN+rVV10 structures. Of the checks against measurements that bear on such cells, HSE06 passed 1 and missed none, as the members' records say."}, {"for": ["3 and 1", "1 and 1", "2 and 2"], "about": "DFT in VASP at 0 K, in small ordered cells, from structures that the learned potential PET-MAD proposed. Each functional has its own relaxations, but for the hybrids and any G₀W₀, which are on the r²SCAN+rVV10 structures. Of the checks against measurements that bear on such cells, HSE06 passed 1 and missed none, as the members' records say. None was of a superlattice."}], "members": [{"member": "SrTiO₃ alone", "note": "Its own record lists a doubt.", "r²SCAN+rVV10": 2.38, "PBEsol": 2.12, "LDA": 1.98, "HSE06": 3.49, "dielectric-dependent hybrid": 3.42}, {"member": "3 and 1", "r²SCAN+rVV10": 2.29, "PBEsol": 1.96, "LDA": 1.94, "HSE06": 3.4, "dielectric-dependent hybrid": 3.45}, {"member": "1 and 1", "r²SCAN+rVV10": 2.31, "PBEsol": 1.99, "LDA": 1.97, "HSE06": 3.45, "dielectric-dependent hybrid": 3.63}, {"member": "2 and 2", "note": "Its own record lists a doubt.", "r²SCAN+rVV10": 2.08, "PBEsol": 1.75, "LDA": 1.71, "HSE06": 3.18, "dielectric-dependent hybrid": 3.35}], "agreement": {"margin": 0.02, "all methods": {"on_each_member's_sign": {"agree": 4, "disagree": 0}, "on_each_pair's_order": {"agree": 3, "disagree": 2, "too_close_to_tell": 1}}, "PBEsol against r²SCAN+rVV10": {"on_each_member's_sign": {"agree": 4, "disagree": 0}, "on_each_pair's_order": {"agree": 5, "disagree": 0, "too_close_to_tell": 1}, "mean_difference": -0.31, "mean_absolute_difference_as_percent_of_the_mean_size": 13.7, "mean_absolute_difference_in_changes_between_members_as_percent_of_their_mean_size": 23.9}, "LDA against r²SCAN+rVV10": {"on_each_member's_sign": {"agree": 4, "disagree": 0}, "on_each_pair's_order": {"agree": 4, "disagree": 0, "too_close_to_tell": 2}, "mean_difference": -0.365, "mean_absolute_difference_as_percent_of_the_mean_size": 16.1, "mean_absolute_difference_in_changes_between_members_as_percent_of_their_mean_size": 21.7}, "HSE06 against r²SCAN+rVV10": {"on_each_member's_sign": {"agree": 4, "disagree": 0}, "on_each_pair's_order": {"agree": 5, "disagree": 0, "too_close_to_tell": 1}, "mean_difference": 1.12, "mean_absolute_difference_as_percent_of_the_mean_size": 49.2, "mean_absolute_difference_in_changes_between_members_as_percent_of_their_mean_size": 13.0}, "dielectric-dependent hybrid against r²SCAN+rVV10": {"on_each_member's_sign": {"agree": 4, "disagree": 0}, "on_each_pair's_order": {"agree": 3, "disagree": 2, "too_close_to_tell": 1}, "mean_difference": 1.2, "mean_absolute_difference_as_percent_of_the_mean_size": 52.9, "mean_absolute_difference_in_changes_between_members_as_percent_of_their_mean_size": 103.3}}}, {"quantity": "1000 over the static permittivity normal to the layers", "methods_and_checks": ["DFT in VASP at 0 K, in small ordered cells, from structures that the learned potential PET-MAD proposed. Each functional has its own relaxations. A ferroelectric cell's permittivity is that of one frozen domain. So a dopant or strain that makes it more polar can lower it here, and yet raise it at room temperature, by bringing the Curie point nearer. No such permittivity has a check against measurements. Of the checks against measurements that bear on such cells, r²SCAN+rVV10 passed 2 and missed 2, as the members' records say. None was of a superlattice. Undoped SrTiO₃ is slightly ferroelectric here in r²SCAN+rVV10 and PBEsol, but not in the LDA, so a change that undoes this can raise its permittivity. The real crystal isn't polar even when cold, because of its ions' quantum motion, which is left out here."], "members": [{"member": "3 and 1", "note": "By formal charges, its ions' shifts give a polarisation in µC/cm² of 6.4 in r²SCAN+rVV10, 6.3 in PBEsol and 5.6 in the LDA.", "r²SCAN+rVV10": 25.7, "PBEsol": 24.1, "LDA": 26.4}, {"member": "1 and 1", "r²SCAN+rVV10": 37.5, "PBEsol": 35.4, "LDA": 38.5}, {"member": "2 and 2", "note": "By formal charges, its ions' shifts give a polarisation in µC/cm² of 4.4 in r²SCAN+rVV10, 4.5 in PBEsol and 3.8 in the LDA. Its own record lists a doubt.", "r²SCAN+rVV10": 32.9, "PBEsol": 30.7, "LDA": 33.1}], "agreement": {"margin": 0.5, "all methods": {"on_each_member's_sign": {"agree": 3, "disagree": 0}, "on_each_pair's_order": {"agree": 3, "disagree": 0}}, "PBEsol against r²SCAN+rVV10": {"on_each_member's_sign": {"agree": 3, "disagree": 0}, "on_each_pair's_order": {"agree": 3, "disagree": 0}, "mean_difference": -1.97, "mean_absolute_difference_as_percent_of_the_mean_size": 6.1, "mean_absolute_difference_in_changes_between_members_as_percent_of_their_mean_size": 5.1}, "LDA against r²SCAN+rVV10": {"on_each_member's_sign": {"agree": 3, "disagree": 0}, "on_each_pair's_order": {"agree": 3, "disagree": 0}, "mean_difference": 0.633, "mean_absolute_difference_as_percent_of_the_mean_size": 2.0, "mean_absolute_difference_in_changes_between_members_as_percent_of_their_mean_size": 6.8}}}, {"quantity": "the permittivity between fields of ±1 MV/cm normal to the layers", "methods_and_checks": ["DFT in VASP at 0 K, in small ordered cells, from structures that the learned potential PET-MAD proposed. Each functional has its own relaxations. Of the checks against measurements that bear on such cells, r²SCAN+rVV10 passed none and missed 1, as the members' records say. None was of a superlattice."], "members": [{"member": "3 and 1", "r²SCAN+rVV10": 39.1, "PBEsol": 41.5, "LDA": 37.8}, {"member": "1 and 1", "r²SCAN+rVV10": 26.7, "PBEsol": 28.2, "LDA": 25.9}, {"member": "2 and 2", "note": "Its own record lists a doubt.", "r²SCAN+rVV10": 30.4, "PBEsol": 32.5, "LDA": 30.2}], "agreement": {"margin": 1.1, "all methods": {"on_each_member's_sign": {"agree": 3, "disagree": 0}, "on_each_pair's_order": {"agree": 3, "disagree": 0}}, "PBEsol against r²SCAN+rVV10": {"on_each_member's_sign": {"agree": 3, "disagree": 0}, "on_each_pair's_order": {"agree": 3, "disagree": 0}, "mean_difference": 2.0, "mean_absolute_difference_as_percent_of_the_mean_size": 6.2, "mean_absolute_difference_in_changes_between_members_as_percent_of_their_mean_size": 7.3}, "LDA against r²SCAN+rVV10": {"on_each_member's_sign": {"agree": 3, "disagree": 0}, "on_each_pair's_order": {"agree": 3, "disagree": 0}, "mean_difference": -0.767, "mean_absolute_difference_as_percent_of_the_mean_size": 2.4, "mean_absolute_difference_in_changes_between_members_as_percent_of_their_mean_size": 8.9}}}]}